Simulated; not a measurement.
{"series": "2 F at the O vacancy of amorphous SiO₂ in a stack of SiO₂ on the polar faces of GaN, by its depth at interface 1, the Ga face, (0001), of GaN under SiO₂", "what_changes": "its depth, and with it the local bonds and strain, which differ from site to site", "about": "These values are gathered from the members' own records, and the series may have further members that aren't given here. A pair of members is compared in the methods that have both. The methods disagree on it if two put it in opposite orders, each by more than any stated margin, and it's otherwise too close to tell if one is within that margin. Signs are counted likewise. A percentage is null where the mean size is within the margin. Agreement between methods doesn't show that they're right.", "quantities": [{"quantity": "the binding energy against the free atoms or radicals, in eV, with the Fermi level at mid-gap in GaN", "methods_and_checks": ["Plane-wave PAW DFT, with waves that fade out about a cutoff of 510 eV and end at 561, the one k-point (¼, ¼, ¼) and 0.01 eV of Gaussian smearing. The meta-GGA r²SCAN and the screened hybrid HSE06 each relaxed all the atoms, at a fixed lattice. The learned potential PET-MAD proposed the forms. Each defect is in its lowest held charge, and a group such as OH is whole unless a note says otherwise. A layer's band edges are calculated apart, in the same functional on a k-mesh, and lined up by the potential at its inner atoms. They are the bulk material's, and lack a thin layer's confinement, though a monolayer's are those of the lone sheet. A crystal's have r²SCAN's shift from spin–orbit coupling, which nothing else has, and a glass's lie in the tails of its bands. Against 10 measured activation energies of H₂'s reaction with dangling bonds and of the H's loss, with zero-point terms, HSE06 was 0.35 eV off on average (16% of their size). That missed our marks, but beat predicting no change between like cases. The others' mean misses were: HISS 0.36 eV (17%), r²SCAN 0.39 eV (18%). At the Si and Ge of a channel, its barriers counted from H₂ in the gas were on average 0.33 eV too low (21%), and its energies to free an H atom 0.48 eV too high (18%). Some of the measured barriers count from H₂ dissolved in the oxide, which could move that first error by 0.1 eV (6%) either way. Those are all in Si, SiGe, SiC or SiO₂, and no other material's, passivant's or step's energy was checked. r²SCAN's anharmonic X–H stretches were on average 2.6% from 12 measured ones, some of them on free surfaces. That failed our check, as it did no better between like cases than predicting no change. Against 10 measured levels of dangling bonds at Si and SiC under SiO₂, HSE06 was 0.58 eV off on average (28% of the gap). That failed our check, as it did no better between like cases than predicting no change. On Si its +1/0 levels were on average 0.31 eV too low (28%), and its 0/−1 levels 0.13 eV too high (12%). On SiC those of a C adatom over a second-layer C, which may not be the measured centre, were 2.01 eV too high (62%). On the hollow site, which was tried afterwards, its +1/0 level was 0.43 eV too low (13%), and its 0/−1 level 0.92 eV too high (28%). Against 46 measured levels of main-group defects in bulk crystals, placed in the middle of such stacks' channels, HSE06 gave a value for 43, and was 0.13 eV off on average (7% of the gap). That missed our marks, but beat predicting no change between like cases. Against 24 measured levels of transition metals placed likewise, HSE06 was 0.18 eV off on average (13% of the gap). That passed our check. Against 9 measured levels in insulators, which are less surely assigned, HSE06 gave a value for 7, and was 0.54 eV off on average (8% of the insulator's calculated gap), mostly too low. That missed our marks, but beat predicting no change between like cases. Against 36 measured valence offsets at insulators, HSE06 was 0.73 eV off on average (36% of their size), mostly too low. That missed our marks, but beat predicting no change between like cases. HSE06's isotropic hyperfine couplings were a median of 22% from 9 measured ones. That missed our marks, but beat predicting no change between like cases. For SiO₂ on the polar faces of GaN, the HSE06 barrier for holes from GaN into amorphous SiO₂, at its (0001) face, is 1.16 eV (53%) under the median of 4 laboratories' measurements, which span 1.4 eV. For SiO₂ on the polar faces of GaN, the HSE06 barrier for holes from GaN into amorphous SiO₂, at its (000-1) face, is 1.60 eV (60%) under the median of 2 laboratories' measurements, which span 1.1 eV. For SiO₂ on the polar faces of GaN, the HSE06 barrier for electrons from GaN into amorphous SiO₂, at its (0001) face, is 0.31 eV (11%) over one laboratory's measurement. For SiO₂ on the polar faces of GaN, the HSE06 barrier for electrons from GaN into amorphous SiO₂, at its (000-1) face, is 1.10 eV (52%) over one laboratory's measurement."], "members": [{"member": "at a depth of 0.7 Å (O153, which was bonded to two Ga and one Si)", "note": "At mid-gap HSE06 has the charge +2 when bare, and 0 with the passivant. Bare: In HSE06 these atoms have left their sites in the clean stack, by up to 2.9 Å: in charge −2, O243. The energies and levels of such a charge include that rearrangement.", "HSE06": 10.41, "HISS": 10.69, "r²SCAN": 11.23}, {"member": "at a depth of 2.5 Å (O263, which was bonded to two Si)", "note": "At mid-gap HSE06 has the charge +2 when bare, and 0 with the passivant. Bare: In HSE06's charge +2 one of the stack's own H atoms has left its bond (Ga141–H155), which makes another defect. Its energy and levels include that reaction.", "HSE06": 10.29, "HISS": 10.55, "r²SCAN": 10.93}, {"member": "at a depth of 5.8 Å (O218, which was bonded to two Si)", "note": "At mid-gap HSE06 has the charge +2 when bare, and 0 with the passivant. Bare: In HSE06's charge +1 the stack has rebonded well beyond the defect, and an atom over 5 Å away has moved by over 1 Å. Its energy and levels include that rearrangement.", "HSE06": 10.94, "HISS": 11.43, "r²SCAN": 11.62}], "agreement": {"margin": 0.05, "all methods": {"on_each_member's_sign": {"agree": 3, "disagree": 0}, "on_each_pair's_order": {"agree": 3, "disagree": 0}}, "HISS against HSE06": {"on_each_member's_sign": {"agree": 3, "disagree": 0}, "on_each_pair's_order": {"agree": 3, "disagree": 0}, "mean_difference": 0.343, "mean_absolute_difference_as_percent_of_the_mean_size": 3.3, "mean_absolute_difference_in_changes_between_members_as_percent_of_their_mean_size": 35.4}, "r²SCAN against HSE06": {"on_each_member's_sign": {"agree": 3, "disagree": 0}, "on_each_pair's_order": {"agree": 3, "disagree": 0}, "mean_difference": 0.713, "mean_absolute_difference_as_percent_of_the_mean_size": 6.8, "mean_absolute_difference_in_changes_between_members_as_percent_of_their_mean_size": 27.7}}}, {"quantity": "the energy that passivation takes up, in eV, with atoms exchanged with their elements and the Fermi level at mid-gap in GaN", "methods_and_checks": ["Plane-wave PAW DFT, with waves that fade out about a cutoff of 510 eV and end at 561, the one k-point (¼, ¼, ¼) and 0.01 eV of Gaussian smearing. The meta-GGA r²SCAN and the screened hybrid HSE06 each relaxed all the atoms, at a fixed lattice. The learned potential PET-MAD proposed the forms. Each defect is in its lowest held charge, and a group such as OH is whole unless a note says otherwise. A layer's band edges are calculated apart, in the same functional on a k-mesh, and lined up by the potential at its inner atoms. They are the bulk material's, and lack a thin layer's confinement, though a monolayer's are those of the lone sheet. A crystal's have r²SCAN's shift from spin–orbit coupling, which nothing else has, and a glass's lie in the tails of its bands. Against 10 measured activation energies of H₂'s reaction with dangling bonds and of the H's loss, with zero-point terms, HSE06 was 0.35 eV off on average (16% of their size). That missed our marks, but beat predicting no change between like cases. The others' mean misses were: HISS 0.36 eV (17%), r²SCAN 0.39 eV (18%). At the Si and Ge of a channel, its barriers counted from H₂ in the gas were on average 0.33 eV too low (21%), and its energies to free an H atom 0.48 eV too high (18%). Some of the measured barriers count from H₂ dissolved in the oxide, which could move that first error by 0.1 eV (6%) either way. Those are all in Si, SiGe, SiC or SiO₂, and no other material's, passivant's or step's energy was checked. r²SCAN's anharmonic X–H stretches were on average 2.6% from 12 measured ones, some of them on free surfaces. That failed our check, as it did no better between like cases than predicting no change. Against 10 measured levels of dangling bonds at Si and SiC under SiO₂, HSE06 was 0.58 eV off on average (28% of the gap). That failed our check, as it did no better between like cases than predicting no change. On Si its +1/0 levels were on average 0.31 eV too low (28%), and its 0/−1 levels 0.13 eV too high (12%). On SiC those of a C adatom over a second-layer C, which may not be the measured centre, were 2.01 eV too high (62%). On the hollow site, which was tried afterwards, its +1/0 level was 0.43 eV too low (13%), and its 0/−1 level 0.92 eV too high (28%). Against 46 measured levels of main-group defects in bulk crystals, placed in the middle of such stacks' channels, HSE06 gave a value for 43, and was 0.13 eV off on average (7% of the gap). That missed our marks, but beat predicting no change between like cases. Against 24 measured levels of transition metals placed likewise, HSE06 was 0.18 eV off on average (13% of the gap). That passed our check. Against 9 measured levels in insulators, which are less surely assigned, HSE06 gave a value for 7, and was 0.54 eV off on average (8% of the insulator's calculated gap), mostly too low. That missed our marks, but beat predicting no change between like cases. Against 36 measured valence offsets at insulators, HSE06 was 0.73 eV off on average (36% of their size), mostly too low. That missed our marks, but beat predicting no change between like cases. HSE06's isotropic hyperfine couplings were a median of 22% from 9 measured ones. That missed our marks, but beat predicting no change between like cases. For SiO₂ on the polar faces of GaN, the HSE06 barrier for holes from GaN into amorphous SiO₂, at its (0001) face, is 1.16 eV (53%) under the median of 4 laboratories' measurements, which span 1.4 eV. For SiO₂ on the polar faces of GaN, the HSE06 barrier for holes from GaN into amorphous SiO₂, at its (000-1) face, is 1.60 eV (60%) under the median of 2 laboratories' measurements, which span 1.1 eV. For SiO₂ on the polar faces of GaN, the HSE06 barrier for electrons from GaN into amorphous SiO₂, at its (0001) face, is 0.31 eV (11%) over one laboratory's measurement. For SiO₂ on the polar faces of GaN, the HSE06 barrier for electrons from GaN into amorphous SiO₂, at its (000-1) face, is 1.10 eV (52%) over one laboratory's measurement."], "members": [{"member": "at a depth of 0.7 Å (O153, which was bonded to two Ga and one Si)", "note": "At mid-gap HSE06 has the charge +2 when bare, and 0 with the passivant. Bare: In HSE06 these atoms have left their sites in the clean stack, by up to 2.9 Å: in charge −2, O243. The energies and levels of such a charge include that rearrangement.", "HSE06": -8.85, "HISS": -9.39, "r²SCAN": -9.52}, {"member": "at a depth of 2.5 Å (O263, which was bonded to two Si)", "note": "At mid-gap HSE06 has the charge +2 when bare, and 0 with the passivant. Bare: In HSE06's charge +2 one of the stack's own H atoms has left its bond (Ga141–H155), which makes another defect. Its energy and levels include that reaction.", "HSE06": -8.74, "HISS": -9.26, "r²SCAN": -9.22}, {"member": "at a depth of 5.8 Å (O218, which was bonded to two Si)", "note": "At mid-gap HSE06 has the charge +2 when bare, and 0 with the passivant. Bare: In HSE06's charge +1 the stack has rebonded well beyond the defect, and an atom over 5 Å away has moved by over 1 Å. Its energy and levels include that rearrangement.", "HSE06": -9.39, "HISS": -10.13, "r²SCAN": -9.91}], "agreement": {"margin": 0.05, "all methods": {"on_each_member's_sign": {"agree": 3, "disagree": 0}, "on_each_pair's_order": {"agree": 3, "disagree": 0}}, "HISS against HSE06": {"on_each_member's_sign": {"agree": 3, "disagree": 0}, "on_each_pair's_order": {"agree": 3, "disagree": 0}, "mean_difference": -0.6, "mean_absolute_difference_as_percent_of_the_mean_size": 6.7, "mean_absolute_difference_in_changes_between_members_as_percent_of_their_mean_size": 33.8}, "r²SCAN against HSE06": {"on_each_member's_sign": {"agree": 3, "disagree": 0}, "on_each_pair's_order": {"agree": 3, "disagree": 0}, "mean_difference": -0.557, "mean_absolute_difference_as_percent_of_the_mean_size": 6.2, "mean_absolute_difference_in_changes_between_members_as_percent_of_their_mean_size": 29.2}}}]}